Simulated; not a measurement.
{"material": "Bi(0001) on MoO₂(−101) (tugarinovite structure)", "family": "metal films on metallic oxides", "design": {"metal": "Bi(0001)", "substrate": "MoO2(-101)"}, "interface": "Bi(0001) on MoO₂(−101) (tugarinovite structure)", "metal_structure": "α-arsenic", "model": "A clean film on a clean face, at 0 K. It is strained to a common cell with at least six of its atoms to a layer, and never to a smaller one or a multiple of that, even where the two lattices match, so it usually meets the face at many different sites. The work of adhesion is the work to part them, or twice the metal's surface energy if that is less. The contact angle follows from it by the Young–Dupré equation.", "method": "r²SCAN+rVV10 with PAW at 450 eV, in the DFT code. The learned potential PET-MAD searched for the face's reconstruction and the film's placing, and DFT relaxed the lowest that it found, with the ceramic's lower half held and the film's outer layers rigid. There is no dipole correction. Each material's crystal and surface energy, and an insulator's band edges, were calculated once beforehand, and aren't among this design's timed runs.", "check_against_measurements": {"summary": "No measurement of wetting was found for these crystals, so the values are unchecked. On insulating oxides and halides, the same method's changes were 0.73 J/m² off, against 0.84 for predicting none.", "properties": {}}, "known_limit": "There is no Hubbard U, and no spin unless the metal is a magnet, so the oxide's metal ions at the cut face may be poorly described.", "warnings": ["There is no spin–orbit coupling, which weakens the bonds of metallic bismuth, and lowers the conduction edge of a compound of lead or bismuth."], "work_of_adhesion_J_per_m2": 0.41, "work_to_part_J_per_m2": 0.41, "work_to_part_before_sides_relax_J_per_m2": 0.44, "work_to_part_by_PET_MAD_J_per_m2": 0.13, "contact_angle_degrees": 72, "metal_surface_energy_J_per_m2": 0.31, "ceramic_surface_energy_mean_of_both_faces_J_per_m2": 2.04, "first_layer_above_highest_ceramic_atom_angstrom": 2.43, "first_layer_to_nearest_ceramic_atom": {"Bi–O": {"least_angstrom": 2.69, "mean_angstrom": 2.96}, "Bi–Mo": {"least_angstrom": 3.95, "mean_angstrom": 4.12}}, "in_the_top_angstrom_of_a_cell_of_the_bare_face": "2 O", "area_angstrom2": 135.2, "film_principal_strains": [0.0216, -0.0651], "angle_as_laid_between_film_shortest_in_plane_bond_and_face_shortest_repeat_degrees": 9.3, "k_mesh": [3, 2, 1], "crystals": ["MoO₂ is indexed in P21/c, with a = 5.522 Å, b = 4.864 Å, c = 5.625 Å, β = 120.2°, as DFT relaxed it. It started from the Materials Project's entry mp-559140, which PET-MAD relaxed first.", "Bi is indexed in R-3m, with a = 4.521 Å, c = 12.034 Å, as DFT relaxed it. It started from the Crystallography Open Database's entry 9009658, which PET-MAD relaxed first."], "structure_relaxed_by_PET_MAD": {"cell_angstrom": [[-5.561, -9.727, 0.0], [11.121, -4.864, 0.0], [0.0, 0.0, 33.974]], "elements": ["O", "O", "O", "O", "O", "O", "O", "O", "O", "O", "Mo", "Mo", "Mo", "Mo", "Mo", "Mo", "Mo", "Mo", "Mo", "Mo", "O", "O", "O", "O", "O", "O", "O", "O", "O", "O", "O", "O", "O", "O", "O", "O", "O", "O", "O", "O", "Mo", "Mo", "Mo", "Mo", "Mo", "Mo", "Mo", "Mo", "Mo", "Mo", "O", "O", "O", "O", "O", "O", "O", "O", "O", "O", "O", "O", "O", "O", "O", "O", "O", "O", "O", "O", "Mo", "Mo", "Mo", "Mo", "Mo", "Mo", "Mo", "Mo", "Mo", "Mo", "O", "O", "O", "O", "O", "O", "O", "O", "O", "O", "O", "O", "O", "O", "O", "O", "O", "O", "O", "O", "Mo", "Mo", "Mo", "Mo", "Mo", "Mo", "Mo", "Mo", "Mo", "Mo", "O", "O", "O", "O", "O", "O", "O", "O", "O", "O", "Bi", "Bi", "Bi", "Bi", "Bi", "Bi", "Bi", "Bi", "Bi", "Bi", "Bi", "Bi", "Bi", "Bi", "Bi", "Bi", "Bi", "Bi", "Bi", "Bi", "Bi", "Bi", "Bi", "Bi", "Bi", "Bi", "Bi", "Bi", "Bi", "Bi", "Bi", "Bi", "Bi", "Bi", "Bi", "Bi", "Bi", "Bi", "Bi", "Bi", "Bi", "Bi", "Bi", "Bi", "Bi", "Bi", "Bi", "Bi"], "positions_angstrom": [[4.105, -4.677, 5.5], [-1.455, -4.677, 5.5], [-1.455, -9.541, 5.5], [9.666, -4.677, 5.5], [4.105, -9.541, 5.5], [1.207, -5.668, 5.898], [6.768, -10.532, 5.898], [1.207, -0.804, 5.898], [6.768, -5.668, 5.898], [1.207, -10.532, 5.898], [2.716, -9.749, 6.731], [-2.845, -9.749, 6.731], [2.716, -4.885, 6.731], [8.277, -9.749, 6.731], [8.277, -4.885, 6.731], [5.329, -4.954, 6.943], [-0.232, -4.954, 6.943], [-0.232, -9.817, 6.943], [10.89, -4.954, 6.943], [5.329, -9.817, 6.943], [1.23, -8.696, 7.688], [-4.331, -8.696, 7.688], [1.23, -3.832, 7.688], [6.791, -8.696, 7.688], [6.791, -3.832, 7.688], [3.969, -8.664, 7.896], [-1.591, -8.664, 7.896], [3.969, -3.801, 7.896], [-1.591, -3.801, 7.896], [3.969, -13.528, 7.896], [2.64, -6.21, 8.111], [-2.921, -6.21, 8.111], [2.64, -1.346, 8.111], [8.201, -6.21, 8.111], [2.64, -11.074, 8.111], [5.309, -6.343, 8.22], [-0.251, -6.343, 8.22], [-0.251, -11.206, 8.22], [-0.251, -1.479, 8.22], [5.309, -11.206, 8.22], [1.336, -7.294, 9.199], [6.897, -12.158, 9.199], [1.336, -2.431, 9.199], [6.897, -7.294, 9.199], [1.336, -12.158, 9.199], [3.806, -7.274, 9.308], [-1.755, -7.274, 9.308], [3.806, -2.411, 9.308], [9.366, -7.274, 9.308], [3.806, -12.138, 9.308], [5.382, -8.248, 10.226], [-0.179, -8.248, 10.226], [5.382, -3.384, 10.226], [-0.179, -3.384, 10.226], [5.382, -13.112, 10.226], [2.522, -8.349, 10.389], [-3.039, -8.349, 10.389], [2.522, -3.485, 10.389], [8.082, -8.349, 10.389], [2.522, -13.213, 10.389], [1.184, -5.917, 10.517], [6.745, -10.781, 10.517], [1.184, -1.054, 10.517], [6.745, -5.917, 10.517], [1.184, -10.781, 10.517], [3.902, -5.828, 10.707], [-1.659, -5.828, 10.707], [-1.659, -10.691, 10.706], [9.462, -5.828, 10.708], [3.902, -10.692, 10.708], [5.455, -9.692, 11.592], [-0.106, -9.691, 11.591], [5.455, -4.828, 11.592], [-0.107, -4.827, 11.59], [11.015, -4.826, 11.59], [2.382, -4.884, 11.705], [7.943, -9.745, 11.707], [-3.179, -9.744, 11.705], [7.943, -4.882, 11.708], [2.382, -9.748, 11.707], [3.963, -8.742, 12.715], [-1.599, -8.739, 12.718], [3.961, -3.878, 12.718], [-1.597, -3.875, 12.716], [3.964, -13.604, 12.717], [1.096, -8.674, 12.841], [-4.464, -8.671, 12.841], [1.097, -3.812, 12.843], [6.658, -8.669, 12.84], [6.657, -3.807, 12.841], [5.314, -6.184, 13.088], [-0.249, -6.179, 13.086], [-0.248, -11.047, 13.086], [-0.247, -1.312, 13.088], [5.314, -11.044, 13.091], [2.492, -6.248, 13.2], [-3.07, -6.245, 13.206], [2.491, -1.381, 13.196], [8.056, -6.244, 13.211], [2.495, -11.111, 13.208], [3.988, -7.37, 13.986], [-1.579, -7.366, 13.99], [3.983, -2.502, 13.986], [9.546, -7.368, 13.992], [3.988, -12.236, 13.993], [1.011, -7.322, 14.104], [6.574, -12.188, 14.112], [1.013, -2.458, 14.1], [6.576, -7.327, 14.116], [1.013, -12.189, 14.114], [2.535, -7.791, 15.211], [-3.021, -7.787, 15.224], [2.535, -2.903, 15.222], [8.104, -7.805, 15.218], [2.538, -12.67, 15.215], [5.222, -7.392, 15.466], [-0.33, -7.389, 15.465], [-0.339, -12.25, 15.467], [-0.323, -2.519, 15.463], [5.229, -12.25, 15.469], [8.883, -17.49, 18.471], [8.188, -21.734, 18.48], [5.418, -14.425, 18.396], [4.723, -18.696, 18.452], [9.572, -13.229, 18.442], [13.056, -16.244, 18.45], [1.25, -15.626, 18.427], [0.564, -19.881, 18.406], [7.887, -15.094, 20.094], [7.206, -19.352, 20.132], [4.458, -12.039, 20.048], [3.75, -16.292, 20.062], [3.033, -20.572, 20.082], [12.067, -13.88, 20.116], [11.405, -18.129, 20.103], [-0.403, -17.515, 20.078], [10.222, -15.922, 22.85], [9.527, -20.178, 22.85], [6.746, -12.883, 22.85], [6.052, -17.138, 22.85], [5.356, -21.394, 22.85], [3.271, -9.843, 22.85], [2.576, -14.098, 22.85], [1.881, -18.354, 22.85], [8.6, -17.746, 24.462], [7.905, -22.002, 24.462], [5.125, -14.706, 24.462], [4.43, -18.962, 24.462], [9.295, -13.491, 24.462], [12.771, -16.53, 24.462], [0.954, -15.922, 24.462], [0.259, -20.178, 24.462], [7.673, -15.314, 26.861], [6.978, -19.57, 26.861], [4.198, -12.275, 26.861], [3.503, -16.53, 26.861], [2.808, -20.786, 26.861], [11.844, -14.098, 26.861], [11.149, -18.354, 26.861], [-0.668, -17.746, 26.861], [10.222, -15.922, 28.474], [9.527, -20.178, 28.474], [6.746, -12.883, 28.474], [6.052, -17.138, 28.474], [5.356, -21.394, 28.474], [3.271, -9.843, 28.474], [2.576, -14.098, 28.474], [1.881, -18.354, 28.474]]}, "structure_relaxed_by_DFT": {"cell_angstrom": [[-5.561, -9.727, 0.0], [11.121, -4.864, 0.0], [0.0, 0.0, 33.974]], "elements": ["O", "O", "O", "O", "O", "O", "O", "O", "O", "O", "Mo", "Mo", "Mo", "Mo", "Mo", "Mo", "Mo", "Mo", "Mo", "Mo", "O", "O", "O", "O", "O", "O", "O", "O", "O", "O", "O", "O", "O", "O", "O", "O", "O", "O", "O", "O", "Mo", "Mo", "Mo", "Mo", "Mo", "Mo", "Mo", "Mo", "Mo", "Mo", "O", "O", "O", "O", "O", "O", "O", "O", "O", "O", "O", "O", "O", "O", "O", "O", "O", "O", "O", "O", "Mo", "Mo", "Mo", "Mo", "Mo", "Mo", "Mo", "Mo", "Mo", "Mo", "O", "O", "O", "O", "O", "O", "O", "O", "O", "O", "O", "O", "O", "O", "O", "O", "O", "O", "O", "O", "Mo", "Mo", "Mo", "Mo", "Mo", "Mo", "Mo", "Mo", "Mo", "Mo", "O", "O", "O", "O", "O", "O", "O", "O", "O", "O", "Bi", "Bi", "Bi", "Bi", "Bi", "Bi", "Bi", "Bi", "Bi", "Bi", "Bi", "Bi", "Bi", "Bi", "Bi", "Bi", "Bi", "Bi", "Bi", "Bi", "Bi", "Bi", "Bi", "Bi", "Bi", "Bi", "Bi", "Bi", "Bi", "Bi", "Bi", "Bi", "Bi", "Bi", "Bi", "Bi", "Bi", "Bi", "Bi", "Bi", "Bi", "Bi", "Bi", "Bi", "Bi", "Bi", "Bi", "Bi"], "positions_angstrom": [[4.105, -4.677, 5.5], [-1.455, -4.677, 5.5], [-1.455, -9.541, 5.5], [9.666, -4.677, 5.5], [4.105, -9.541, 5.5], [1.207, -5.668, 5.898], [6.768, -10.532, 5.898], [1.207, -0.804, 5.898], [6.768, -5.668, 5.898], [1.207, -10.532, 5.898], [2.716, -9.749, 6.731], [-2.845, -9.749, 6.731], [2.716, -4.885, 6.731], [8.277, -9.749, 6.731], [8.277, -4.885, 6.731], [5.329, -4.954, 6.943], [-0.232, -4.954, 6.943], [-0.232, -9.817, 6.943], [10.89, -4.954, 6.943], [5.329, -9.817, 6.943], [1.23, -8.696, 7.688], [-4.331, -8.696, 7.688], [1.23, -3.832, 7.688], [6.791, -8.696, 7.688], [6.791, -3.832, 7.688], [3.969, -8.664, 7.896], [-1.591, -8.664, 7.896], [3.969, -3.801, 7.896], [-1.591, -3.801, 7.896], [3.969, -13.528, 7.896], [2.64, -6.21, 8.111], [-2.921, -6.21, 8.111], [2.64, -1.346, 8.111], [8.201, -6.21, 8.111], [2.64, -11.074, 8.111], [5.309, -6.343, 8.22], [-0.251, -6.343, 8.22], [-0.251, -11.206, 8.22], [-0.251, -1.479, 8.22], [5.309, -11.206, 8.22], [1.336, -7.294, 9.199], [6.897, -12.158, 9.199], [1.336, -2.431, 9.199], [6.897, -7.294, 9.199], [1.336, -12.158, 9.199], [3.806, -7.274, 9.308], [-1.755, -7.274, 9.308], [3.806, -2.411, 9.308], [9.366, -7.274, 9.308], [3.806, -12.138, 9.308], [5.382, -8.248, 10.226], [-0.179, -8.248, 10.226], [5.382, -3.384, 10.226], [-0.179, -3.384, 10.226], [5.382, -13.112, 10.226], [2.522, -8.349, 10.389], [-3.039, -8.349, 10.389], [2.522, -3.485, 10.389], [8.082, -8.349, 10.389], [2.522, -13.213, 10.389], [1.184, -5.917, 10.517], [6.745, -10.781, 10.517], [1.184, -1.054, 10.517], [6.745, -5.917, 10.517], [1.184, -10.781, 10.517], [3.911, -5.844, 10.733], [-1.649, -5.841, 10.728], [-1.649, -10.705, 10.729], [9.473, -5.843, 10.73], [3.912, -10.709, 10.734], [5.475, -9.695, 11.606], [-0.094, -9.692, 11.603], [5.469, -4.831, 11.606], [-0.092, -4.827, 11.605], [11.034, -4.829, 11.605], [2.376, -4.861, 11.692], [7.94, -9.721, 11.691], [-3.182, -9.722, 11.69], [7.938, -4.862, 11.688], [2.375, -9.727, 11.688], [3.941, -8.725, 12.698], [-1.624, -8.715, 12.713], [3.937, -3.857, 12.71], [-1.622, -3.85, 12.709], [3.939, -13.585, 12.701], [1.116, -8.613, 12.801], [-4.436, -8.61, 12.808], [1.121, -3.75, 12.81], [6.684, -8.609, 12.805], [6.68, -3.749, 12.802], [5.332, -6.122, 13.227], [-0.243, -6.117, 13.209], [-0.236, -10.984, 13.216], [-0.238, -1.257, 13.212], [5.328, -10.985, 13.23], [2.52, -6.123, 13.281], [-3.044, -6.119, 13.27], [2.52, -1.26, 13.261], [8.077, -6.118, 13.282], [2.518, -10.983, 13.288], [3.946, -7.35, 13.953], [-1.64, -7.322, 13.972], [3.938, -2.467, 13.962], [9.48, -7.331, 13.975], [3.931, -12.212, 13.962], [1.116, -7.293, 14.064], [6.692, -12.156, 14.086], [1.122, -2.42, 14.071], [6.693, -7.297, 14.089], [1.129, -12.163, 14.074], [2.567, -7.636, 15.319], [-2.987, -7.546, 15.38], [2.568, -2.665, 15.358], [8.136, -7.602, 15.369], [2.574, -12.5, 15.345], [5.248, -7.582, 15.37], [-0.288, -7.479, 15.38], [-0.298, -12.392, 15.378], [-0.29, -2.642, 15.378], [5.259, -12.449, 15.369], [8.883, -17.557, 17.919], [8.157, -21.783, 17.968], [5.373, -14.46, 17.676], [4.667, -18.749, 17.739], [9.546, -13.287, 17.811], [12.985, -16.273, 17.892], [1.202, -15.65, 17.792], [0.524, -19.91, 17.705], [7.801, -15.13, 19.449], [7.088, -19.361, 19.536], [4.456, -12.088, 19.372], [3.73, -16.343, 19.365], [2.973, -20.616, 19.409], [11.989, -13.916, 19.581], [11.408, -18.208, 19.568], [-0.372, -17.588, 19.472], [10.28, -15.861, 22.059], [9.585, -20.116, 22.059], [6.805, -12.821, 22.059], [6.11, -17.076, 22.059], [5.415, -21.332, 22.059], [3.33, -9.781, 22.059], [2.634, -14.037, 22.059], [1.939, -18.292, 22.059], [8.659, -17.684, 23.672], [7.964, -21.94, 23.672], [5.183, -14.645, 23.672], [4.488, -18.9, 23.672], [9.354, -13.429, 23.672], [12.829, -16.469, 23.672], [1.013, -15.861, 23.672], [0.318, -20.116, 23.672], [7.732, -15.253, 26.07], [7.037, -19.508, 26.07], [4.256, -12.213, 26.07], [3.561, -16.469, 26.07], [2.866, -20.724, 26.07], [11.902, -14.037, 26.07], [11.207, -18.292, 26.07], [-0.609, -17.684, 26.07], [10.28, -15.861, 27.683], [9.585, -20.116, 27.683], [6.805, -12.821, 27.683], [6.11, -17.076, 27.683], [5.415, -21.332, 27.683], [3.33, -9.781, 27.683], [2.634, -14.037, 27.683], [1.939, -18.292, 27.683]]}, "run_times": ["search of a film's placings with PET-MAD (168 atoms): 87 s on 16 vCPUs (AMD EPYC).", "r²SCAN+rVV10 relaxation of a slab, 5 runs (48 to 168 atoms): 58 to 1,054 s each on 16 vCPUs (AMD EPYC, Intel Xeon)."]}